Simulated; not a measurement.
{"formula": "FeCo3Si4", "space_group": "R3", "property": "plasma frequency and Fermi velocity", "method": {"name": "r²SCAN", "program": "The DFT code and BoltzTraP2 26.3.1", "known_error": "In our tests on 28 metals, its plasma frequencies missed the measured ones by 13% in the median and were mostly too high, most of all in the magnets Fe and FeSn, at 1.7 and 2.6 times the measured."}, "notes": ["BoltzTraP2 interpolated the bands from 290 irreducible k-points. The sums over the Fermi surface are at 300 K, without spin–orbit coupling. The plasma frequency is Drude's, unscreened. All electrons are taken to have one mean free path λ, which isn't calculated. Correlations that make electrons heavier are left out.", "These are the figures of the magnetic order that is given, and can change much with that order.", "The remaining notes are on the crystal's structure and ground state.", "r²SCAN puts the magnetic metals Cr, Fe and Co too low in energy beside many of their compounds, so one that has been made can seem unstable, most of all where that element is among its competing phases.", "r²SCAN can give a metal moments that are too large, or that the real one lacks, and can choose the wrong order."], "caution": "Some of these results are doubtful; see the notes after them.", "structure": {"cell": {"a": 6.225, "c": 7.638}, "sites": [["Fe", "3a", 0, 0, 0], ["Co", "9b", 0.0226, 0.7658, 0.4782], ["Si", "3a", 0, 0, 0.7033], ["Si", "9b", 0.1068, 0.3958, 0.9095]], "relaxed_in": "r²SCAN", "starting_structure": "a calculated one from the Open Quantum Materials Database"}, "values": {"plasma_frequency_eV": 0.64, "rms_fermi_velocity_1e5_m_per_s": 0.83, "resistivity_times_mean_free_path_1e-16_ohm_m2": 133, "lowest_plasma_frequency_eV": 0.31, "highest_plasma_frequency_eV": 0.75, "resistivity_times_mean_free_path_along_best_axis_1e-16_ohm_m2": 105, "resistivity_times_mean_free_path_along_worst_axis_1e-16_ohm_m2": 284}, "ground_state": {"method": "r²SCAN", "program": "dft", "energy_above_hull_meV_per_atom": 10, "magnetic_order": "antiferromagnetic"}, "notes_on_the_results": {"notes": ["The plasma frequency is 0.75 eV in the ab plane and 0.31 along c, with a root mean square of 0.64. On their own k-mesh, these sums have 0.24 states per eV and atom at the Fermi level.", "The resistivity times λ is 105 × 10⁻¹⁶ Ω m² in the ab plane and 284 along c, with a harmonic mean of 133.", "In this method it has few carriers, whose number rests on a slight overlap of the bands, so these figures are only rough.", "The remaining notes are on the crystal's structure and ground state.", "In its magnetic order, a distortion shifts atoms by up to 0.02 Å, which is averaged out in the structure that is given."]}, "run_times": {"this_property": ["r²SCAN single point with band energies, 8 runs (32 atoms, 256 k-points, spin-polarised): from 81 s (bands at 46 k-points) to 3.2 min (bands at 160 k-points) on 16 vCPUs (AMD EPYC), summing to 21 min.", "BoltzTraP2, band interpolation and Boltzmann transport, 3 runs (32 atoms, 16 bands): from 2 s (46 irreducible k-points) to 4 s (290 irreducible k-points) on 4 vCPUs (AMD EPYC), summing to 9 s.", "Together these used 5.7 vCPU-hours."]}}